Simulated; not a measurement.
{"formula": "NaGd2OsO6", "space_group": "P2_1/c", "property": "refractive index and optical absorption", "method": {"name": "r²SCAN by independent particles, moved to HSE06's gap, without excitons, local fields, phonons or spin–orbit coupling", "program": "dft", "known_error": "We have no test on magnets, and in our tests on 54 other crystals with direct gaps over 1.2 eV, it missed the refractive index measured below the gap by 3% on average."}, "notes": ["In a magnet one shift for all transitions is crude, and those within an ion's own shell, which colour many such crystals, are missing. If p, d or f levels of Os form a band edge, spin–orbit coupling mixes them, which can brighten a weak or forbidden transition, though not one that parity forbids, and can shrink the spread between polarisations. r²SCAN misplaces the f levels of Gd, so the transitions from or to them are unreliable.", "Spin–orbit coupling, which is left out, may change the gap and this spectrum.", "The onsets share the error of HSE06's gap. In our one test on a magnet of a 4d or 5d metal HSE06's gap was about 2 eV wider than the measured one, and in 44 magnetic insulators of 3d metals it missed by 0.7 eV on average.", "The remaining notes are on the crystal's structure and ground state.", "With spin–orbit coupling a gap in r²SCAN is usually too narrow, so it needn't be nearer the real one than the gap without.", "The magnetic orders were compared without spin–orbit coupling, which is strong on Os, and can change which is lowest.", "r²SCAN can choose the wrong magnetic order, or give one to a crystal that really has none."], "caution": "The crystal's structure or ground state is in some doubt; see the notes after the results.", "values": {"refractive_index_at_long_wavelengths": 2.15, "electronic_permittivity": 4.64, "refractive_index_at_589_nm": 2.24, "refractive_index_at_589_nm_by_polarisation": {"nearly perpendicular to the ab plane": 2.21, "at 8° from a": 2.24, "along b": 2.26}, "birefringence_at_long_wavelengths": 0.055, "birefringence_at_589_nm": 0.052, "abbe_number": null, "onset_of_direct_absorption_at_1_per_μm_eV": 2.74, "onset_above_band_gap_eV": 0.09, "onset_of_direct_absorption_at_10_per_μm_eV": 3.15, "direct_absorption_at_589_nm_per_μm": 0, "efficiency_of_an_ideal_solar_cell_0.5_μm_thick_by_direct_absorption_percent": 6.9}, "structure": {"cell": {"a": 5.435, "b": 5.848, "c": 9.478, "beta": 123.8}, "sites": [["Na", "2a", 0, 0, 0], ["Gd", "4e", 0.2206, 0.0732, 0.745], ["Os", "2d", 0.5, 0, 0.5], ["O", "4e", 0.1485, 0.1727, 0.4452], ["O", "4e", 0.2612, 0.7166, 0.4226], ["O", "4e", 0.4042, 0.0604, 0.2706]], "relaxed_in": "r²SCAN", "starting_structure": "a calculated one from the Open Quantum Materials Database"}, "ground_state": {"method": "r²SCAN", "program": "dft", "energy_above_hull_meV_per_atom": 0, "magnetic_order": "antiferromagnetic"}, "notes_on_the_results": {"notes": ["Every transition is moved up by 1.25 eV, which makes the least direct gap 2.71 eV, as in HSE06. The band gap in HSE06 is 2.65 eV, and without phonons nothing is absorbed between the two.", "The transition across r²SCAN's least direct gap is weak: its Kane energy 2|p|²/m is 0.02 eV, as a mean over polarisations. Several states lie at each end, and the Kane energy is summed over those at one end. The first transition at that point whose mean Kane energy is 1 eV or more lies 2.01 eV higher.", "Some polarisation reaches 1 per μm at 2.72 eV, and at 2.80 eV all of them do, a spread of 0.08 eV. The first polarisation lies at 8° from c and the last nearly perpendicular to the bc plane, 89° apart.", "Up to 10 eV, the mean ε₂, smoothed by 0.1 eV, has peaks of 1.0 at 3.2 eV and 5.8 at 5.0 eV.", "The mean index rises by 0.0894 from 656 to 486 nm, for an Abbe number of 13.8, which doesn't count, since the crystal absorbs at or near those wavelengths.", "Sunlight (AM1.5G) offers 4.5 mA/cm² above the band gap of 2.65 eV, of which a film 500 nm thick on a mirror, with no reflection at its front, absorbs 3.2 by direct transitions. With only the radiative loss of a perfect absorber with that gap, a film's efficiency would be 6.9%.", "The remaining notes are on the crystal's structure and ground state.", "The ground state's band edges weren't searched for again with spin–orbit coupling, so its gap with that may be too wide.", "Without a U, the gap in r²SCAN of a compound with moments on an open d shell can be several times too narrow."]}, "run_times": {"this_property": ["HSE06 single point with band energies (40 atoms, 18 k-points, bands at 7 k-points, spin-polarised): 99 s on 32 vCPUs (Intel Xeon).", "r²SCAN single point with independent-particle optics (40 atoms, 80 k-points, 421 bands, k·p interpolation between the k-points, spin-polarised): 6.4 min on 16 vCPUs (Intel Xeon).", "r²SCAN single point with independent-particle optics (40 atoms, 80 k-points, 1 k-point for the optics, 166 empty bands, spin-polarised): 97 s on 16 vCPUs (Intel Xeon).", "Together these used 3.0 vCPU-hours."]}}